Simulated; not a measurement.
{"title": "On amorphous HfOF₂, one Hf atom takes 1 NH₃", "sort": "ligand addition", "process": "A model of a step in thermal atomic layer etching. Materials and reagents are varied systematically, so this pair needn't be a known or workable etch.", "surface": "amorphous HfOF₂. The reacting atom is one of the top Hf atoms, chosen for its bonds to F. As prepared it has 6 F as neighbours, of which 1 F is terminal. But the starting surface here is a rebuilt form that a search found, 0.24 eV below the prepared one in r²SCAN+rVV10, in which the Hf atom has moved 2.1 Å and has 6 F and 1 O as neighbours.", "notation": "Each energy is that of its equation's right side less the left, so it's negative where energy is released. What isn't in square brackets is a gas.", "series": [{"series": "On fluorides and fluorinated surfaces, a metal atom takes 1 NH₃", "what_changes": "the surface", "here": "amorphous HfOF₂"}, {"series": "On amorphous HfOF₂, one Hf atom takes 1 of a neutral base", "what_changes": "the ligand", "here": "NH₃"}, {"series": "On amorphous HfOF₂, one Hf atom takes one NH₃ after another", "what_changes": "their number", "here": 1}], "method": {"slab": "The slab is the lowest of 16 melts that were quenched within about 25 ps by the learned potential PET-MAD with D3(BJ). Both its sides were relaxed in r²SCAN+rVV10 before its lowest atoms were held. For this record DFT relaxed all but the 36 held atoms of the slab's 104 (Hf₂₆O₂₆F₅₂), in a periodic cell of 11.80 by 11.80 Å at 90° (1.39 nm²) that is 32.5 Å high.", "dft": "Plane-wave PAW DFT in our DFT code, with a cutoff of 570 eV (around which the plane waves fade out), the Γ point alone, Gaussian smearing of 0.02 eV and a dipole correction. Each gas is one molecule in a box, at the same cutoff. Structures were converged on r²SCAN+rVV10's own forces, to 0.03 eV/Å unless a doubt says otherwise, by our optimiser, in which a learned potential only chooses the next point. Each energy is then a single point with a search for lower electronic states, magnetic ones included. The values in HSE06-D3(BJ), rev-vdW-DF2, RPBE and ωB97M-V are such single points on r²SCAN+rVV10's structures, and not those methods' own minima or saddles. RPBE has no dispersion term, so can put a state that dispersion binds, as it does a large adsorbed molecule, far too high.", "search": "Each changed surface was searched with the potential PET-MAD-S 1.6, learned from r²SCAN without spin, with D3(BJ) added, in 144 to 624 relaxations from random starts, short hot dynamics, ligands placed anew and hops of anions. Only forms in which every ligand is whole and bonded to the reacting atom, and no other metal atom has moved by over 1.6 Å, were counted. Those counts include a deeper search, from new starts and with more moves of anions, for the surface without its Hf atom and 4 F. The vacancy was also searched without the limit on moves, which gained 0.1 eV at most. More starts were then made from these states' forms and their relatives' (with other ligands, or more or fewer, on this slab or a like one), and most were first relaxed and ranked with a second learned potential. Such a start led DFT to the given form of [the starting surface] and [the surface with 1 NH₃ on its Hf atom]. This record's counts and times leave out that ranking, and the starts that weren't kept. Molecules' shapes and spins were searched with the learned potential OrbMol-v2. DFT relaxed the lowest one or few of each, and its own lowest is given. A lower form may exist."}, "known_errors": ["This sort of step hasn't been checked against measurements on surfaces.", "A search with twice the effort and another seed led DFT to a form of one of the changed surfaces over 0.1 eV lower in 11 of 46 repeated cases (by up to 1.33 eV). Those repeats were made without any deeper search. On halides, slabs with 1.5 to 2.1 times the atoms changed 12 cases' energies by 0.076 eV on average (2.1% of their mean size), and by at most 0.22. VASP, on the same structures and where it found the same total moments, changed 26 cases' energies by 0.035 eV on average (1.3% of their mean size), and by at most 0.18. A finer k-mesh changed 24 cases' energies by 0.007 eV on average (0.2% of their mean size), and by at most 0.08.", "With two or more ligands on the atom, one search alone can miss a far lower form. ", "Molecules and crystals passed our check of the changes between like cases, against measured or tabulated enthalpies, which include the vibrations that these energies lack. r²SCAN+rVV10's mean errors, with their shares of the enthalpies' mean size, were 0.17 eV (5%) for 19 sublimations of halides, 0.10 eV (9%) for 13 gaseous dimers and adducts, 0.31 eV (33%) for 9 gas reactions that each exchange two to four F for Cl (half of it from InF₃ alone) and 0.33 eV (35%) for 4 reactions that form gaseous acetylacetonates. In the first two groups its values mostly lie above the enthalpies. On r²SCAN+rVV10's structures the four shares were 4, 8, 50 and 52% in HSE06-D3(BJ); 11, 10, 39 and 46% in rev-vdW-DF2; 43, 42, 41 and 53% in RPBE; 4, 5, 35 and 24% in ωB97M-V.", "Energies are electronic ones, extrapolated to no smearing, with no zero-point, thermal or entropy terms and no spin–orbit coupling. They hold for this slab and coverage, and the slab's size wasn't varied for this case.", "These are differences between minima. No barrier was calculated, nor any decomposition of the ligands, and each gas is the one written molecule, though some would condense or form larger ones."], "doubts": ["An amorphous surface has many unlike sites, and this is one site of one small model."], "values": [{"quantity": "energy to take up the last ligand", "definition": "[the starting surface] + NH₃ → [the surface with 1 NH₃ on its Hf atom]", "eV": {"r²SCAN+rVV10": -1.38, "HSE06-D3(BJ)": -1.39, "rev-vdW-DF2": -1.35, "ωB97M-V": -1.35}}, {"quantity": "energy for the atom to leave with its ligands", "definition": "[the surface with 1 NH₃ on its Hf atom] → [the surface without its Hf atom and 4 F] + HfF₄(NH₃)", "eV": {"r²SCAN+rVV10": 3.45, "HSE06-D3(BJ)": 2.97, "rev-vdW-DF2": 2.61, "ωB97M-V": 3.53}}, {"quantity": "energy for the atom to leave as its plain halide", "definition": "[the starting surface] → [the surface without its Hf atom and 4 F] + HfF₄", "eV": {"r²SCAN+rVV10": 3.19, "HSE06-D3(BJ)": 2.64, "rev-vdW-DF2": 2.25, "ωB97M-V": 3.29}}, {"quantity": "energy of the whole removal from this site", "definition": "[the starting surface] + NH₃ → [the surface without its Hf atom and 4 F] + HfF₄(NH₃)", "eV": {"r²SCAN+rVV10": 2.07, "HSE06-D3(BJ)": 1.59, "rev-vdW-DF2": 1.26, "ωB97M-V": 2.17}}], "notes": ["With 1 NH₃, 1 of the surface's own F has gone to a new site, and that state's energy includes this, on which the methods can differ much."], "states": {"about": "All of these are r²SCAN+rVV10's, unless a key names another method. An atom's number is its place in the cell, and a bonded neighbour is any atom within about 1.3 times the sum of the covalent radii. A slab's gap and edges are those of the whole thin slab at its k-points, surface states and underside included, so they aren't the material's own. Where a molecule has no bound empty level, its LUMO is a state of its box. The dipole is the whole cell's, and is positive where its positive end is on top. Numbers differ from state to state. Positions are those of the reacting atom, its ligands and their bonded neighbours, or of the atoms around a vacancy, with the vacuum along +z.", "each": [{"state": "the starting surface", "formula": "Hf₂₆O₂₆F₅₂", "other_starts_relaxed_by_dft_lie_higher_by_eV": [0.24], "bonded_neighbours_Å": {"Hf59": "F48 1.88, F13 2.02, F25 2.12, F28 2.12, F46 2.13, F42 2.18, O89 2.20"}, "bonds_that_tie_it_to_the_surface_Å": {"Hf59": [2.02, 2.12, 2.12, 2.13, 2.18, 2.2]}, "bader_charges_e": {"Hf59": 2.86}, "gap_eV": {"r²SCAN+rVV10": 4.99, "HSE06-D3(BJ)": 6.2}, "band_edges_from_the_vacuum_eV": {"r²SCAN+rVV10": {"highest_filled": -8.75, "lowest_empty": -3.75}, "HSE06-D3(BJ)": {"highest_filled": -9.54, "lowest_empty": -3.34}}, "dipole_e_Å": -0.16}, {"state": "the surface with 1 NH₃ on its Hf atom", "formula": "Hf₂₆NH₃O₂₆F₅₂", "other_starts_relaxed_by_dft_lie_higher_by_eV": [0.19, 0.38, 0.38, 0.39], "bonded_neighbours_Å": {"Hf59": "F48 1.90, F13 2.02, F28 2.08, F46 2.14, F25 2.18, O89 2.18, N105 2.36"}, "bonds_that_tie_it_to_the_surface_Å": {"Hf59": [2.02, 2.08, 2.14, 2.18, 2.18]}, "ligands'_bonds_to_metal_atoms_Å": ["NH₃: N105–Hf59 2.36"], "rise_from_its_starting_place_Å": 0.15, "bader_charges_e": {"Hf59": 2.83, "N105": -1.16, "sum over the ligands": 0.13}, "gap_eV": {"r²SCAN+rVV10": 5.21, "HSE06-D3(BJ)": 6.48}, "band_edges_from_the_vacuum_eV": {"r²SCAN+rVV10": {"highest_filled": -8.2, "lowest_empty": -2.99}, "HSE06-D3(BJ)": {"highest_filled": -9.0, "lowest_empty": -2.52}}, "dipole_e_Å": 0.27, "positions_Å": "F13 4.44 -0.59 15.31; F25 4.91 -2.66 16.43; F28 6.76 0.77 15.05; F46 8.13 -1.62 14.69; F48 6.40 -0.43 17.51; Hf59 6.33 -1.15 15.75; O89 5.76 -2.36 14.03; N105 7.49 -2.84 16.92; H106 7.38 -3.80 16.61; H107 7.12 -2.80 17.86; H108 8.50 -2.68 16.97"}, {"state": "NH₃", "formula": "NH₃", "bader_charges_e": {"N1": -1.05}}, {"state": "the surface without its Hf atom and 4 F", "formula": "Hf₂₅O₂₆F₄₈", "other_starts_relaxed_by_dft_lie_higher_by_eV": [0.02, 0.18, 0.25, 0.31], "bonded_neighbours_Å": {"O84": "Hf52 2.00, Hf49 2.10, Hf50 2.25", "F23": "Hf49 1.91", "Hf52": "F45 1.90, F11 2.25, O84 2.00, O91 2.01, O81 2.18, O86 2.30", "F26": "Hf61 1.88", "Hf49": "F23 1.91, F5 2.12, O99 2.01, O85 2.07, O84 2.10, O98 2.19", "Hf61": "F26 1.88, F47 2.04, F34 2.06, F6 2.07, F33 2.09, F9 2.13, F17 2.20", "F44": "Hf70 1.89", "Hf54": "O81 2.01, O96 2.01, O99 2.02, O94 2.08, F24 2.04, F36 2.16"}, "gap_eV": {"r²SCAN+rVV10": 5.14, "HSE06-D3(BJ)": 6.32}, "dipole_e_Å": -0.27, "positions_Å": "F23 4.69 -2.60 16.43; F26 7.35 1.70 15.04; F44 -0.54 -2.48 16.90; Hf49 3.75 -2.59 14.77; Hf52 7.45 -3.10 13.52; Hf54 4.78 -5.40 12.50; Hf61 6.44 1.83 13.40; O84 5.61 -2.37 13.82"}, {"state": "HfF₄(NH₃)", "formula": "HfNH₃F₄", "bonded_neighbours_Å": {"Hf1": "F3 1.90, F4 1.91, F2 1.91, F5 1.91, N6 2.42"}, "bader_charges_e": {"Hf1": 2.79, "F2": -0.72, "F3": -0.71, "F4": -0.72, "F5": -0.72, "N6": -1.13}, "homo_lumo_gap_eV": {"r²SCAN+rVV10": 8.11, "HSE06-D3(BJ)": 8.75}, "positions_Å": "Hf1 7.92 7.56 7.77; F2 9.17 6.29 7.09; F3 6.47 6.39 8.19; F4 8.27 8.29 9.49; F5 7.05 8.70 6.50; N6 9.75 9.04 7.22; H7 9.48 9.72 6.52; H8 10.54 8.52 6.85; H9 10.07 9.55 8.03"}, {"state": "HfF₄", "formula": "HfF₄", "bonded_neighbours_Å": {"Hf1": "F5 1.89, F2 1.89, F4 1.89, F3 1.89"}, "bader_charges_e": {"Hf1": 2.78, "F5": -0.69}}]}, "run_times": ["r²SCAN+rVV10 relaxation in our DFT code, with the learned potential PET-MAD choosing the steps, 19 runs (99 to 108 atoms): 48 to 323 s each on 16 vCPUs (AMD EPYC, AMD EPYC 9755, Intel Xeon, Intel Xeon 6975P-C).", "r²SCAN+rVV10 single point in our DFT code, with a search for lower electronic states, 19 runs (99 to 108 atoms): 113 to 368 s each on 16 vCPUs (AMD EPYC, AMD EPYC 9755, Intel Xeon, Intel Xeon 6975P-C).", "search for low forms with the learned potential PET-MAD and D3(BJ), 5 runs (99 to 108 atoms): 1,469 to 4,129 s each on 16 vCPUs (AMD EPYC).", "search for low forms with the learned potential PET-MAD and D3(BJ) (104 atoms): 1,740 s on 32 vCPUs (AMD EPYC).", "rev-vdW-DF2 single point in our DFT code, with a search for lower electronic states, 4 runs (99 to 108 atoms): 53 to 144 s each on 16 vCPUs (AMD EPYC, AMD EPYC 9755).", "RPBE single point in our DFT code, with a search for lower electronic states, 4 runs (99 to 108 atoms): 50 to 140 s each on 16 vCPUs (AMD EPYC, AMD EPYC 9755, Intel Xeon).", "HSE06-D3(BJ) single point in our DFT code, with a search for lower electronic states, 2 runs (104 to 108 atoms): 24 s each on one H100.", "ωB97M-V single point in our DFT code, with a search for lower electronic states, 2 runs (104 to 108 atoms): 55 to 63 s each on one H100.", "search for a molecule's low forms with the learned potential OrbMol-v2, 3 runs (5 to 9 atoms): 15 to 17 s each on 8 vCPUs (AMD EPYC, Intel Xeon).", "r²SCAN+rVV10 relaxation of a molecule in our DFT code, with the learned potential OrbMol-v2 choosing the steps, 3 runs (4 to 9 atoms): 15 to 30 s each on 16 vCPUs (AMD EPYC).", "r²SCAN+rVV10 single point of a molecule in our DFT code, with a search for lower electronic states, 3 runs (4 to 9 atoms): 36 to 98 s each on 8 vCPUs (AMD EPYC).", "rev-vdW-DF2 single point of a molecule in our DFT code, with a search for lower electronic states, 3 runs (4 to 9 atoms): 22 to 71 s each on 8 vCPUs (AMD EPYC).", "RPBE single point of a molecule in our DFT code, with a search for lower electronic states, 3 runs (4 to 9 atoms): 11 to 18 s each on 8 vCPUs (AMD EPYC).", "HSE06-D3(BJ) single point of a molecule in our DFT code, with a search for lower electronic states (4 atoms): 23 s on 8 vCPUs (AMD EPYC).", "ωB97M-V single point of a molecule in our DFT code, with a search for lower electronic states (4 atoms): 68 s on 8 vCPUs (AMD EPYC).", "HSE06-D3(BJ) single point in our DFT code, with a search for lower electronic states, 2 runs (99 atoms): 599 to 848 s each on 16 vCPUs (AMD EPYC, Intel Xeon).", "ωB97M-V single point in our DFT code, with a search for lower electronic states, 2 runs (99 atoms): 1,665 to 1,842 s each on 16 vCPUs (AMD EPYC).", "HSE06-D3(BJ) single point of a molecule in our DFT code, with a search for lower electronic states, 2 runs (5 to 9 atoms): 9 to 11 s each on one H200.", "ωB97M-V single point of a molecule in our DFT code, with a search for lower electronic states (9 atoms): 18 s on one H200.", "ωB97M-V single point of a molecule in our DFT code, with a search for lower electronic states (5 atoms): 17 s on one H100."]}